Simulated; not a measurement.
{"formula": "Tl3Ac2NpS6", "space_group": "C2/m", "property": "effective masses", "method": {"name": "r²SCAN+rVV10 without spin–orbit coupling or phonons, as the bare bands' conductivity masses, averaged over each edge's carriers at 300 K", "program": "The DFT code and BoltzTraP2 26.3.1"}, "notes": ["A carrier's mass is the harmonic mean over directions.", "The distance to the next band is the least at one k-point, among the states within 0.1 eV of the edge.", "The moments are held in their order, which a real crystal may have lost at 300 K. Another order, even of nearly the same energy, can halve or double a heavy mass.", "Values are capped at 50 mₑ. A heavier mass is only rough, and the interpolation's noise can make it far too light.", "In reality an actinide's 5f bands are much changed by spin–orbit coupling and by correlation, which are left out, so the figures for any edge that is made of them are only a rough guide.", "The remaining notes are on the crystal's structure and ground state.", "A partly filled 5f shell has several states in r²SCAN, and a calculation can end in one that is up to 0.1 eV per atom above the lowest, with another gap and another ranking of the magnetic orders.", "The ground state's moments on neptunium are the spins alone, without the orbital moments that spin–orbit coupling brings. The real moments on neptunium, and their order, may be quite different, or they may vanish.", "r²SCAN puts the filled 5f levels of neptunium too high and the empty ones too low, so the real gap may be much wider than r²SCAN's.", "With spin–orbit coupling a gap in r²SCAN+rVV10 is usually too narrow, so it needn't be nearer the real one than the gap without.", "r²SCAN+rVV10 can choose the wrong magnetic order, or give one to a crystal that really has none."], "caution": "Some of these results are doubtful; see the notes after them.", "values": {"electron_mass_mₑ": 1.0, "electron_masses_by_direction_mₑ": {"at 6° from a": 0.77, "along b": 0.9, "at 6° from the normal to the ab plane": 2.2}, "electron_density_of_states_mass_mₑ": 1.8, "effective_density_of_conduction_states_at_300_K_per_cm3": 6.2e+19, "distance_to_the_next_conduction_band_of_its_spin_eV": 0.08, "hole_mass_mₑ": 20, "hole_masses_by_direction_mₑ": {"along b": 13, "at 7° from a": 17, "at 7° from the normal to the ab plane": "over 50"}, "hole_density_of_states_mass_mₑ": 9.4, "effective_density_of_valence_states_at_300_K_per_cm3": 7.2e+20, "distance_to_the_next_valence_band_of_its_spin_eV": 0.0}, "structure": {"cell": {"a": 7.481, "b": 12.942, "c": 7.742, "beta": 108.73}, "sites": [["Tl", "2a", 0, 0, 0], ["Tl", "4g", 0, 0.3337, 0], ["Ac", "4h", 0, 0.1667, 0.5], ["Np", "2d", 0, 0.5, 0.5], ["S", "4i", 0.2527, 0, 0.7136], ["S", "8j", 0.2289, 0.341, 0.7091]], "relaxed_in": "r²SCAN+rVV10", "starting_structure": "a calculated one from the Alexandria database"}, "ground_state": {"method": "r²SCAN+rVV10", "program": "dft", "energy_above_hull_meV_per_atom": 47, "magnetic_order": "antiferromagnetic"}, "notes_on_the_results": {"notes": ["Holes: 12.8 mₑ along b, 17.3 at 7° from a and 69 at 7° from the normal to the ab plane, with a harmonic mean of 20.0. Their density-of-states mass, with all bands and valleys, is 9.39 mₑ. At the edge's own wavevector, the next band of its spin lies 0.05 eV lower. Among the states within 0.1 eV of the edge, that vertical distance falls to zero.", "The magnetic cell is twice as large as the crystal's primitive cell. That folds the bands, so the next band can be the same one, brought from another wavevector.", "The remaining notes are on the crystal's structure and ground state.", "The spins lie 7.5 Å or more apart and hardly couple, so they would be paramagnetic at all but the lowest temperatures.", "The ground state's band edges weren't searched for again with spin–orbit coupling, so its gap with that may be too wide."], "on_the_method": {"known_error": "We have no test on magnets or on bands as narrow as its holes', whose masses depend strongly on the functional, and whose real carriers often hop as small polarons."}}, "run_times": {"this_property": ["r²SCAN+rVV10 single point with band energies, 6 runs (24 atoms, 75 k-points, spin-polarised): from 1.9 min (bands at 1 k-point) to 9.3 min (bands at 320 k-points) on 16 vCPUs (Intel Xeon), summing to 35 min.", "BoltzTraP2, band interpolation and Boltzmann transport (24 atoms, 24 bands, 433 irreducible k-points): 8 s on 4 vCPUs (AMD EPYC).", "Together these used 9.3 vCPU-hours."]}}